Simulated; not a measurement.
{"formula": "(NO)(SO3Cl)", "space_group": "P2_1/c", "property": "spin–orbit splittings at the band edges", "method": {"name": "r²SCAN with spin–orbit coupling", "program": "dft", "known_error": "In our tests on 11 semiconductors with no atom heavier than tellurium, r²SCAN's split-off energies were typically 5% under the measured ones (in Carrier and Wei, arXiv:cond-mat/0403409), while its gaps are usually too narrow, and its spin splittings have had only one test against measurement (Sakano et al., arXiv:1205.3005)."}, "notes": ["The bands, and so the gap, were made self-consistent with spin–orbit coupling, with no atom moved.", "The crystal has an inversion, which with time reversal keeps every level twofold, so no band's spins are split.", "Coordinates of k are in the reciprocal axes of the conventional cell.", "The remaining notes are on the crystal's structure and ground state.", "In a crystal of molecules, the gap in r²SCAN+rVV10 was typically 35 to 45% narrower than by G₀W₀ in our tests."], "caution": "The crystal's structure or ground state is in some doubt; see the notes after the results.", "structure": {"cell": {"a": 9.487, "b": 6.752, "c": 7.32, "beta": 115.28}, "sites": [["N", "4e", 0.2391, 0.0843, 0.2944], ["S", "4e", 0.2171, 0.5542, 0.2183], ["Cl", "4e", 0.4054, 0.7531, 0.3579], ["O", "4e", 0.0949, 0.682, 0.0843], ["O", "4e", 0.1176, 0.0506, 0.2014], ["O", "4e", 0.196, 0.0325, 0.8846], ["O", "4e", 0.2793, 0.0864, 0.6199]], "relaxed_in": "r²SCAN+rVV10", "starting_structure": "a calculated one from the Materials Project"}, "values": {"r²SCAN_gap_without_the_coupling_eV": 2.21, "r²SCAN_gap_with_the_coupling_eV": 2.21, "valence_top_at": "near k = (0.31, 0.14, −0.03)", "conduction_bottom_at": "near k = (0.49, 0.44, −0.01)", "valence_spin_splitting_meV": 0, "valence_spin_splitting_coefficient_α_eV_Å": 0, "conduction_spin_splitting_meV": 0, "conduction_spin_splitting_coefficient_α_eV_Å": 0}, "ground_state": {"method": "r²SCAN+rVV10", "program": "dft", "energy_above_hull_meV_per_atom": 33, "magnetic_order": "none"}, "notes_on_the_results": {"notes": ["Without the coupling, neither edge is a threefold level that lies clear of the other bands, so no split-off energy is given.", "The remaining notes are on the crystal's structure and ground state.", "The crystal's relaxation moved far from the starting structure.", "Learned potentials relaxed some other structures of this formula and put them higher, and DFT didn't calculate them, so one may still be lower."]}, "run_times": {"this_property": ["r²SCAN single point (28 atoms, 24 k-points): 14 s on 4 vCPUs (AMD EPYC).", "r²SCAN single point (28 atoms, 100 k-points): 12 s on 16 vCPUs (AMD EPYC).", "r²SCAN single point with band energies, 2 runs (28 atoms, 24 k-points): 11 s (bands at 48 k-points) and 18 s (bands at 77 k-points) on 16 vCPUs (AMD EPYC).", "r²SCAN single point with band energies (28 atoms, 24 k-points, bands at 8 k-points): 15 s on 4 vCPUs (AMD EPYC).", "r²SCAN+SOC single point with band energies (28 atoms, 24 k-points, with a search for the band edges over many further k-points): 19 s on 16 vCPUs (AMD EPYC).", "Together these used 18 vCPU-minutes."]}}